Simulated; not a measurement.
{"material": "amorphous Zr₅₉Al₂₄Hf₁₇ oxynitride with 15% N", "family": "amorphous high-κ oxides", "design": {"base": "Zr", "second": "Hf", "second_percent": 17, "third": "Al", "third_percent": 24, "fourth": null, "fourth_percent": 0, "nitrogen": 15}, "nominal_atomic_percent": {"Al": 8.73, "Hf": 6.18, "N": 9.54, "O": 54.08, "Zr": 21.46}, "method": "One cell of this glass, which learned potentials quenched from the melt and DFT then relaxed. One cell's values scatter about the glass's. Springs kept the hot anions from pairing. So fast a quench leaves more disorder than a real glass has, and the composition may really crystallise or unmix. VASP then calculated the cells in r²SCAN+rVV10 at one k-point, without spin. A cell counts as relaxed if no force is over 0.15 eV/Å. A learned potential proposes how the ions follow a strain or a field, and directions in which it slides are pinned. That can leave one cell's modulus a fifth too high. The moduli are Voigt's averages, an upper bound. Neighbours are counted within 1.32 times the cation's usual distance to its three nearest anions, and their means are over the cations. The mean bond length averages each kind of bond's median. The formation energy is from the elements' crystals and molecules, whose runs had their own cutoff and k-meshes, with no correction. The electrons' responses are plain r²SCAN's. The spectrum is of independent electrons on a finer mesh, with the empty bands raised by HSE06's shift. Tauc's line is fitted where α is 30,000 to 200,000 per cm, and no gap is given where it ends well below the cells' lowest transitions. The index is at 633 nm, from ε∞ in a finite field, with that spectrum's dispersion.", "check_against_measurements": {"summary": "Against measurements on dense films and bulk glasses of oxides and oxynitrides, this method's mean error, and its root-mean-square error in a change, were: density 1% low and 5% (45 cases); Young's modulus 18% low and 21% (29 cases); index 1% high and 3% (34 cases); dielectric constant κ 3% low and 37% (76 cases); Tauc gap 13% low and 23% (31 cases, and 1 with no value). Over amorphous materials of all sorts, they were 1% high and 2% for 50 bond lengths, and 1% high and 13% for 53 coordination numbers. No formation energy or thermal conductivity was compared.", "properties": {"density": {"bar": "met", "least_change_taken_as_resolved": "12%"}, "Young's modulus": {"bar": "missed, with an error in a change of 21% (23% among films), against a bar of 11% and 64% for predicting no change", "least_change_taken_as_resolved": "26%"}, "refractive index": {"bar": "missed, with an error in a change of 4.1% among films, against a bar of 3.5% and 19% for predicting no change", "least_change_taken_as_resolved": "7%"}, "dielectric constant κ": {"bar": "missed, with an error in a change of 37% (45% among films), against a bar of 15% and 90% for predicting no change", "least_change_taken_as_resolved": "57%"}, "Tauc gap": {"bar": "missed, with an error in a change of 23%, against a bar of 9% and 39% for predicting no change", "least_change_taken_as_resolved": "26%"}, "mean bond length": {"bar": "missed, with an error in a change of 2.7% among films, against a bar of 2% and 22% for predicting no change", "least_change_taken_as_resolved": "4%"}, "mean coordination number": {"bar": "missed, with an error in a change of 13% (15% among films), against a bar of 10% and 69% for predicting no change", "least_change_taken_as_resolved": "17%"}}}, "known_limit": "In the comparison with measurements, five of nine films with much La or Zr had a calculated κ of 1.6 to 1.8 times the measured one, though two of LaLuO₃ had a third too little. So a rise in κ that comes from adding either may not be real.", "atoms_in_the_cell": {"Al": 9, "Hf": 6, "N": 9, "O": 54, "Zr": 21}, "density_g_per_cm3": 5.651, "youngs_modulus_gpa": 147.0, "mean_coordination": 5.75, "mean_bond_length_angstrom": 2.058, "formation_energy_ev_per_atom": -3.238, "static_dielectric_constant": 19.187, "refractive_index": 2.163, "tauc_gap_ev": 3.817, "bulk_modulus_gpa": 134.109, "shear_modulus_gpa": 55.795, "electronic_dielectric_constant": 4.483, "hse06_gap_between_levels_at_gamma_ev": 3.879, "failures": [], "structure_from_the_learned_potential": {"cubic_cell_side_angstrom": 10.771, "positions_angstrom": {"Al": [[8.375, 7.773, 7.026], [9.762, 3.399, 1.075], [2.159, 4.399, 1.082], [8.592, 6.519, 3.727], [1.958, 0.756, 1.38], [1.534, 10.525, 4.306], [1.391, 2.743, 3.076], [2.814, 5.985, 6.755], [9.79, 3.663, 4.174]], "Hf": [[4.774, 8.76, 7.829], [1.135, 8.368, 8.401], [3.593, 0.822, 9.033], [6.964, 4.51, 1.304], [9.813, 9.497, 2.245], [1.949, 8.059, 1.55]], "N": [[1.858, 7.52, 3.524], [2.424, 4.282, 2.877], [7.019, 8.355, 8.203], [4.819, 2.391, 9.491], [10.582, 9.907, 4.268], [8.162, 10.668, 3.024], [3.923, 8.544, 1.984], [8.047, 0.452, 9.06], [9.322, 9.876, 0.211]], "O": [[1.051, 10.012, 1.506], [3.005, 4.196, 7.191], [5.082, 0.609, 3.051], [3.227, 5.639, 5.049], [1.044, 5.981, 6.173], [3.865, 7.555, 6.424], [4.633, 6.187, 3.182], [0.88, 7.958, 10.234], [8.131, 2.967, 3.855], [1.791, 1.79, 8.687], [2.738, 4.235, 10.127], [2.436, 6.672, 8.4], [8.826, 1.368, 6.356], [6.365, 0.793, 0.7], [3.874, 1.522, 7.037], [0.439, 4.585, 0.633], [5.659, 5.93, 0.496], [5.426, 10.533, 8.816], [0.361, 3.539, 7.503], [5.673, 3.443, 2.507], [8.352, 9.599, 6.309], [6.724, 2.345, 7.66], [10.007, 5.451, 3.794], [6.471, 1.21, 5.153], [3.291, 0.267, 0.302], [8.23, 7.298, 5.277], [7.113, 4.186, 9.981], [8.133, 5.981, 7.681], [5.483, 9.961, 6.249], [0.759, 3.285, 4.78], [3.461, 2.519, 4.8], [10.161, 7.621, 7.495], [1.754, 2.453, 1.061], [1.95, 1.038, 3.146], [10.549, 5.353, 9.159], [10.147, 2.393, 10.351], [5.674, 3.962, 5.692], [5.08, 5.291, 8.494], [2.586, 6.244, 0.835], [9.114, 4.177, 5.845], [7.985, 2.655, 1.142], [5.799, 8.489, 3.872], [0.04, 10.154, 8.089], [8.928, 5.01, 1.115], [6.323, 8.956, 0.875], [4.902, 7.648, 9.508], [3.168, 9.877, 4.652], [8.214, 7.211, 10.42], [10.41, 2.892, 2.638], [1.311, 0.715, 5.855], [2.899, 9.562, 8.365], [8.404, 8.084, 2.877], [10.608, 7.558, 1.732], [7.198, 5.851, 2.848]], "Zr": [[7.054, 1.519, 2.698], [3.702, 6.069, 9.912], [0.917, 3.517, 9.488], [3.753, 7.773, 4.28], [7.464, 3.009, 5.781], [4.838, 10.284, 1.394], [7.027, 0.234, 7.225], [7.51, 9.372, 10.079], [1.329, 5.69, 4.094], [4.434, 0.695, 5.058], [10.059, 6.443, 0.15], [1.898, 2.578, 6.466], [10.121, 5.393, 7.196], [6.787, 2.121, 9.927], [7.552, 9.252, 4.369], [6.8, 6.3, 9.174], [4.858, 3.426, 7.711], [4.341, 4.234, 3.89], [9.954, 0.43, 9.671], [5.86, 7.349, 2.078], [10.159, 10.701, 6.121]]}}, "structure_relaxed_by_dft": {"cubic_cell_side_angstrom": 10.743, "positions_angstrom": {"Al": [[8.366, 7.756, 7.017], [9.727, 3.393, 1.073], [2.155, 4.397, 1.083], [8.553, 6.491, 3.714], [1.938, 0.757, 1.374], [1.545, 10.47, 4.296], [1.402, 2.729, 3.065], [2.806, 5.974, 6.752], [9.768, 3.647, 4.159]], "Hf": [[4.798, 8.747, 7.788], [1.155, 8.343, 8.377], [3.566, 0.805, 8.992], [6.921, 4.48, 1.302], [9.76, 9.46, 2.262], [1.933, 8.062, 1.534]], "N": [[1.859, 7.5, 3.503], [2.422, 4.277, 2.878], [7.006, 8.34, 8.177], [4.799, 2.387, 9.476], [10.57, 9.843, 4.263], [8.114, 10.612, 3.067], [3.904, 8.536, 1.968], [8.06, 0.458, 9.008], [9.289, 9.869, 0.224]], "O": [[1.015, 10.0, 1.503], [2.996, 4.193, 7.175], [5.073, 0.588, 3.034], [3.22, 5.642, 5.035], [1.051, 5.992, 6.16], [3.849, 7.535, 6.424], [4.617, 6.16, 3.137], [0.885, 7.953, 10.215], [8.112, 2.949, 3.845], [1.761, 1.764, 8.682], [2.738, 4.224, 10.103], [2.424, 6.649, 8.395], [8.805, 1.377, 6.304], [6.396, 0.727, 0.662], [3.853, 1.521, 7.023], [0.43, 4.575, 0.643], [5.636, 5.914, 0.493], [5.422, 10.522, 8.758], [0.369, 3.541, 7.482], [5.643, 3.4, 2.498], [8.356, 9.572, 6.314], [6.729, 2.366, 7.655], [9.97, 5.436, 3.766], [6.435, 1.244, 5.154], [3.242, 0.262, 0.273], [8.203, 7.286, 5.266], [7.09, 4.17, 9.95], [8.12, 5.971, 7.667], [5.543, 9.898, 6.179], [0.763, 3.281, 4.765], [3.449, 2.514, 4.783], [10.145, 7.608, 7.47], [1.749, 2.46, 1.072], [1.949, 1.02, 3.139], [10.526, 5.351, 9.144], [10.11, 2.401, 10.323], [5.658, 3.98, 5.675], [5.071, 5.285, 8.469], [2.55, 6.233, 0.83], [9.106, 4.181, 5.819], [7.958, 2.633, 1.139], [5.757, 8.428, 3.872], [0.069, 10.127, 8.071], [8.881, 4.989, 1.106], [6.27, 8.91, 0.853], [4.9, 7.634, 9.466], [3.169, 9.834, 4.669], [8.19, 7.209, 10.416], [10.386, 2.873, 2.63], [1.314, 0.709, 5.831], [2.909, 9.537, 8.34], [8.308, 8.049, 2.856], [10.558, 7.544, 1.75], [7.165, 5.795, 2.863]], "Zr": [[7.036, 1.498, 2.697], [3.707, 6.065, 9.913], [0.921, 3.517, 9.471], [3.747, 7.723, 4.274], [7.456, 3.033, 5.778], [4.805, 10.26, 1.353], [7.03, 0.254, 7.184], [7.48, 9.383, 10.065], [1.313, 5.678, 4.086], [4.422, 0.698, 5.024], [10.027, 6.427, 0.161], [1.891, 2.568, 6.442], [10.107, 5.389, 7.184], [6.784, 2.111, 9.887], [7.485, 9.21, 4.411], [6.776, 6.307, 9.156], [4.848, 3.427, 7.696], [4.34, 4.24, 3.885], [9.963, 0.436, 9.647], [5.898, 7.333, 2.087], [10.142, 10.667, 6.103]]}}, "run_times": ["melt and quench on the learned potential PET-MAD-S 1.6 (with VASP's single points, to correct its pressure), 6 runs (99 atoms): 6,213 to 9,658 s each on 4 vCPUs (AMD EPYC).", "r²SCAN+rVV10 relaxation in VASP, 6 runs (99 atoms): 241 to 771 s each on 16 vCPUs (AMD EPYC, Intel Xeon).", "r²SCAN response to a field in VASP, 4 runs (99 atoms): 1,409 to 2,778 s each on 16 vCPUs (AMD EPYC).", "r²SCAN+rVV10 force constants in VASP, 4 runs (99 atoms): 400 to 608 s each on 16 vCPUs (AMD EPYC, Intel Xeon).", "r²SCAN+rVV10 elastic constants in VASP, 6 runs (99 atoms): 679 to 1,085 s each on 16 vCPUs (AMD EPYC, Intel Xeon).", "HSE06 levels in VASP, 4 runs (99 atoms): 200 to 397 s each on 16 vCPUs (AMD EPYC, Intel Xeon).", "r²SCAN optical spectrum in VASP, 4 runs (99 atoms): 545 to 1,210 s each on 16 vCPUs (AMD EPYC, Intel Xeon)."]}